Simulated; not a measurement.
{"formula": "BaFe(AsO4)2", "space_group": "C2", "property": "refractive index and optical absorption", "method": {"name": "r²SCAN+U by independent particles, moved to HSE06's gap, without excitons, local fields, phonons or spin–orbit coupling", "program": "dft", "known_error": "We have no test on magnets, and in our tests on 54 other crystals with direct gaps over 1.2 eV, it missed the refractive index measured below the gap by 3% on average."}, "notes": ["The onsets share the error of HSE06's gap. In our tests on 44 magnetic insulators of 3d metals, HSE06 missed the measured gap, mostly an edge of absorption, by 0.7 eV on average, and was usually too wide.", "Coordinates of k are in the reciprocal axes of the conventional cell.", "The remaining notes are on the crystal's structure and ground state.", "In our tests on oxides, the gap in r²SCAN with a U missed measured ones by 0.5 eV on average, and was about as often too wide as too narrow.", "r²SCAN+U can choose the wrong magnetic order, or give one to a crystal that really has none."], "caution": "Some of these results are doubtful; see the notes after them.", "structure": {"cell": {"a": 8.504, "b": 5.015, "c": 8.554, "beta": 112.13}, "sites": [["Ba", "2a", 0, 0, 0], ["Fe", "2b", 0, 0.5409, 0.5], ["As", "4c", 0.2486, 0.512, 0.2814], ["O", "4c", 0.0635, 0.1911, 0.6358], ["O", "4c", 0.0888, 0.6532, 0.3218], ["O", "4c", 0.2019, 0.5392, 0.074], ["O", "4c", 0.2197, 0.6901, 0.6601]], "relaxed_in": "r²SCAN+U (U = 2.5 eV on Fe)", "starting_structure": "a calculated one from the Alexandria database"}, "values": {"refractive_index_at_long_wavelengths": 2.0, "electronic_permittivity": 4.0, "refractive_index_at_589_nm": 2.25, "refractive_index_at_589_nm_by_polarisation": {"at 16° from a": 1.92, "along b": 1.95, "at 38° from c": 2.77}, "birefringence_at_long_wavelengths": 0.431, "birefringence_at_589_nm": 0.851, "abbe_number": null, "onset_of_direct_absorption_at_1_per_μm_eV": 2.3, "onset_above_band_gap_eV": 0.06, "onset_of_direct_absorption_at_10_per_μm_eV": 2.6, "direct_absorption_at_589_nm_per_μm": 0, "efficiency_of_an_ideal_solar_cell_0.5_μm_thick_by_direct_absorption_percent": 16.2}, "ground_state": {"method": "r²SCAN+U", "program": "dft", "energy_above_hull_meV_per_atom": 141, "magnetic_order": "ferromagnetic", "kind_of_order_is_decided_in_this_method": false}, "notes_on_the_results": {"notes": ["Every transition is moved up by 1.17 eV, which makes the least direct gap 2.25 eV, as in HSE06. That is also its band gap, to within 0.02 eV.", "The transition across r²SCAN+U's least direct gap, at the zone-boundary point k = (0, 0, 0.5), is weak: its Kane energy 2|p|²/m is 0.03 eV, as a mean over polarisations. No transition at that point up to 3.0 eV higher has a mean Kane energy of 1 eV.", "Some polarisation reaches 1 per μm at 2.26 eV, and at 2.36 eV all of them do, a spread of 0.10 eV. The first polarisation lies at 3° from c and the last along b, 90° apart.", "Up to 9 eV, the mean ε₂, smoothed by 0.1 eV, has peaks of 5.1 at 2.8 eV, 1.7 at 5.0 eV, 1.8 at 6.3 eV and 2.1 at 7.9 eV.", "The mean index rises by 0.5138 from 656 to 486 nm, for an Abbe number of 2.4, which doesn't count, since the crystal absorbs at or near those wavelengths.", "Sunlight (AM1.5G) offers 9.9 mA/cm² above the band gap of 2.24 eV, of which a film 500 nm thick on a mirror, with no reflection at its front, absorbs 9.1. With only the radiative loss of a perfect absorber with that gap, a film's efficiency would be 16.2%. That is as uncertain as the absorption near the edge.", "The shift exceeds the gap that it corrects, so the strength of the absorption near the edge is uncertain. Where that absorption is strong, the index is uncertain too, even at long wavelengths. In a magnet one shift for all transitions is crude, and those within an ion's own shell, which colour many such crystals, are missing.", "The remaining notes are on the crystal's structure and ground state.", "The crystal's relaxation began in space group R32 with 12 atoms in the primitive cell, and didn't keep that symmetry.", "The magnetic order is undecided, since the lowest states are too close to rank with confidence."]}, "run_times": {"this_property": ["HSE06 single point with band energies (12 atoms, 48 k-points, bands at 4 k-points, spin-polarised): 43 s on 16 vCPUs (AMD EPYC).", "r²SCAN+U single point with independent-particle optics (12 atoms, 256 k-points, 102 bands, k·p interpolation between the k-points, spin-polarised): 53 s on 16 vCPUs (AMD EPYC).", "r²SCAN+U single point with independent-particle optics (12 atoms, 256 k-points, 1 k-point for the optics, 26 empty bands, spin-polarised): 46 s on 16 vCPUs (AMD EPYC).", "Together these used 38 vCPU-minutes."]}}